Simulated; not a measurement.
{"step": "Si2H6* → 2 SiH3*", "covered_by": "(CH3)3CN*, 4 in the cell, or 2.4 a nm²", "face": "tetragonal MoSi₂(112)", "about": "Part of a network of reactions for the thermal atomic layer deposition of MoSi2 on itself. The slab was cut from the crystal at rev-vdW-DF2's lattice (a = 3.215, c = 7.867 Å), and is 8.3 Å thick, with its lowest 57% of atoms held and Si outermost. In rev-vdW-DF2 it had the lowest surface energy of 19 endings of 9 low-index faces that aren't polar, each in its smallest cell, at chemical potentials midway between those of the film's equilibria with its two neighbouring solids. In rev-vdW-DF2's tests of this slab with Cl, CO and an adatom, a finer k-mesh than the energies' moved an energy of adsorption by up to 0.02 eV (1.8%), a wider cell (where the site was the same) by 0.03 eV (2.3%), and more held layers by 0.09 eV (7.4%), where the percentages are of those energies' mean size. Its outer atoms shift off their symmetric places, in patterns that lie within 0.02 eV a cell of one another. The film is taken to be this form of the crystal, though it may grow in another, or be amorphous.", "method": "Plane-wave PAW DFT in our DFT code. rev-vdW-DF2 made the structures and vibrations, from starts that learned potentials proposed, and r²SCAN+rVV10, optB88-vdW and RPBE are single points on those structures. optB88-vdW is close kin to rev-vdW-DF2, so their agreement shows little. RPBE has no dispersion, so it binds large fragments too weakly, to the slab and to each other. A star marks what is adsorbed. Energies are electronic, with no zero-point energy unless they say so. PET-MAD ran with D3 dispersion. The slab is Mo32Si80, with its lowest 64 atoms held, in a cell of 1.65 nm² by 30 Å, with a dipole correction. Its k-mesh is 2×2 shifted for structures and 2×2 shifted for energies, which are extrapolated from a Gaussian smearing of 0.2 eV. Each energy had a search for lower electronic states. rev-vdW-DF2's also tested for a magnet, and the other methods have spin only where it found one. In a bond or a structure the slab's atoms are marked (s) and the layer's (l), and z is from the slab's highest atom under the layer alone. Atoms count as bonded within 1.22 times the sum of their covalent radii plus 0.1 Å, and hollows of different stacking aren't told apart. Wavenumbers are with the slab held still, so by the reduced mass the stretch of a bond to one of its atoms is too low, by up to about half where that atom is much the lighter. The layer is held still too, so the stretch of a heavy atom's bond to one of its light atoms can be several times too low. The layer's copies are spectators, and whatever the equation names is added to them. Every structure has that same count, which stay whole on the slab but are arranged anew, and its energy is taken against the layer alone, as its own search arranged it, which needn't be the lowest way. What is added can squeeze the spectators into the rest of a small cell, which can cost more than on a wide face at this coverage. Only a metal atom that is added, bare or in a complex, may bond to spectators, and not if one of its ligands is their like. Any other bond to one counts as another species, and so as another step. Whether such a layer would form, or last at a process's temperature, isn't tested here. Each reactant and product is at its lowest found, in a cell of its own with the whole layer. But Si2H6* was sought by landing the free molecule, so a lower form may lie behind a barrier. A path may pass through such a form, and the values still count from the given one.", "the_layer_alone_in_rev-vdW-DF2": {"copies_by_their_bonds": {"N to 1 Mo and 2 Si": 4}}, "search": "The learned potential PET-MAD began 18 scans and 40 guesses with the bonds half made, tried tops in 96 further arrangements of the spectators, and refined the lowest. DFT tried 2 of its lowest paths, and a lower one may exist. Moves between sites, of the spectators too, are taken to be faster than the step.", "known_errors": ["Against 15 barriers of small molecules on Ru, Rh, Ir and NiAl, derived from measurements (three are those of functionals that match molecular beams, one of them RPBE), the mean absolute error was 0.41 eV (46% of the mean size) in rev-vdW-DF2, 0.50 (55%) in r²SCAN+rVV10, 0.35 (39%) in optB88-vdW and 0.16 (18%) in RPBE. On average rev-vdW-DF2 put the 7 from the gas 0.56 eV (77%) too low, the 5 splittings on the surface 0.29 eV (31%) too low and the 3 recombinations 0.28 eV (22%) too high. In rev-vdW-DF2, 29 differences between them of over 0.2 eV (0.87 on average) were 58% off, and 86% had the right sign. So rev-vdW-DF2 missed our pass mark (0.2 eV and 25%, with differences under 50% off and 85% right in sign). RPBE met it. Trends between faces are barely tested. No measured case had a halogen, a precursor or a large ligand, or was on Mo or a silicide.", "That check is of clean faces. Among spectators only two values were checked, water's binding among O on Ru and CO's barrier to burning among O on Rh (with 0.44 of a layer, against the measured 0.5), and the mean absolute error was 0.18 eV (20% of the mean size) in rev-vdW-DF2, 0.33 (37%) in r²SCAN+rVV10, 0.18 (21%) in optB88-vdW and 0.27 (30%) in RPBE. These are too few for a pass.", "A lower arrangement may exist. A fragment that is no step's reactant has seldom had such a start.", "Of 161 random states and tops on covered faces, a search twice as long from another seed found one lower by over 0.1 eV for 29 (18%), by 1.12 eV at most, and only a higher one for 25. It found one for 1 of the 2 that had none.", "In 14 random cases with no spin in the narrower cells, VASP's r²SCAN+rVV10 gave the saddles' heights over their two ends within 0.008 eV of this program's on average (1.0% of their mean size), and 0.04 eV at worst."], "outcome": "The top is a saddle that was converged on DFT's forces, with a negative curvature along its mode. DFT relaxations from its two sides gave the structures before and after it. Those could stop at 0.05 eV/Å, so either may be a shelf and no true minimum.", "top_above_the_reactants_eV": {"covered": {"rev-vdW-DF2": 1.31, "r²SCAN+rVV10": 1.25, "optB88-vdW": 1.39, "RPBE": 2.21, "range": "0.96 eV, 62% of their mean size (0.14 eV without RPBE)"}, "clean": {"rev-vdW-DF2": 0.57, "r²SCAN+rVV10": 0.52, "optB88-vdW": 0.67, "RPBE": 0.73}}, "top_above_the_free_molecule_eV": {"covered": {"rev-vdW-DF2": 0.97, "r²SCAN+rVV10": 0.91, "optB88-vdW": 0.93, "RPBE": 2.44, "range": "1.53 eV, 117% of their mean size (0.06 eV without RPBE)", "signs": "agree"}, "clean": {"rev-vdW-DF2": 0.18, "r²SCAN+rVV10": 0.14, "optB88-vdW": 0.2, "RPBE": 0.94}}, "top_above_the_products_eV": {"covered": {"rev-vdW-DF2": 1.99, "r²SCAN+rVV10": 2.11, "optB88-vdW": 2.04, "RPBE": 2.0, "range": "0.12 eV, 6% of their mean size (0.12 eV without RPBE)"}, "clean": {"rev-vdW-DF2": 1.86, "r²SCAN+rVV10": 1.97, "optB88-vdW": 1.94, "RPBE": 2.08}}, "reaction_energy_eV": {"covered": {"rev-vdW-DF2": -0.68, "r²SCAN+rVV10": -0.87, "optB88-vdW": -0.65, "RPBE": 0.22, "range": "1.09 eV, 180% of their mean size (0.22 eV without RPBE)", "signs": "differ, but only by RPBE's"}, "clean": {"rev-vdW-DF2": -1.29, "r²SCAN+rVV10": -1.45, "optB88-vdW": -1.28, "RPBE": -1.35}}, "rise_of_the_top_from_the_clean_face_eV": {"rev-vdW-DF2": 0.79, "r²SCAN+rVV10": 0.77, "optB88-vdW": 0.72, "RPBE": 1.5, "range": "0.78 eV, 83% of their mean size (0.07 eV without RPBE)", "signs": "agree"}, "rates": {"about": "By transition-state theory, at kT/h over the highest in free energy of the top and the two sides, with no tunnelling, diffusion or count of equivalent paths. Where two fragments meet, a constant is per site, and is to be multiplied by both coverages. The adsorbate's atoms vibrate harmonically on a rigid slab, with imaginary modes and those under 50 cm⁻¹ raised to that, which understates the entropy of what is loosely bound. They leave out the layer's own vibrations and the entropy of its arrangements.", "°C": [200, 300, 400], "forward": {"rev-vdW-DF2_zero_point_change_to_the_top_eV": -0.02, "rev-vdW-DF2_prefactor_over_the_top_at_300_°C_per_s": "5.1e+10", "log10_rate_constant_per_s": {"rev-vdW-DF2": [-3.0, -0.6, 1.1], "r²SCAN+rVV10": [-2.3, -0.1, 1.5], "optB88-vdW": [-3.8, -1.3, 0.4], "RPBE": [-12.6, -8.6, -5.7], "range": [10.3, 8.5, 7.2], "range_without_RPBE": [1.5, 1.2, 1.1]}}, "backward": {"rev-vdW-DF2_zero_point_change_to_the_top_eV": -0.06, "rev-vdW-DF2_prefactor_over_the_top_at_300_°C_per_s": "1.1e+13", "log10_rate_constant_per_s": {"rev-vdW-DF2": [-7.5, -3.8, -1.3], "r²SCAN+rVV10": [-8.8, -5.0, -2.3], "optB88-vdW": [-8.0, -4.3, -1.7], "RPBE": [-7.6, -3.9, -1.4], "range": [1.3, 1.2, 1.0], "range_without_RPBE": [1.3, 1.2, 1.0]}}, "from_the_gas": {"about": "Of an ideal gas that is trapped at every collision, and then either leaves or takes this step, on 15 sites a nm². It assumes a free way to where the path begins, which may be a ready hole in the layer, so the real chance may be orders of magnitude lower.", "collisions_per_site_and_s_at_10_Pa": [10000.0, 9300.0, 8600.0], "log10_chance_per_collision_if_the_way_in_is_free": {"rev-vdW-DF2": [-14.9, -13.0, -11.6], "r²SCAN+rVV10": [-14.4, -12.5, -11.2], "optB88-vdW": [-14.5, -12.7, -11.3], "RPBE": [-30.6, -26.0, -22.6], "range": [16.2, 13.5, 11.4], "range_without_RPBE": [0.5, 0.5, 0.4]}}}, "in_rev-vdW-DF2": {"apart": {"Si2H6*": "it lies clear of the slab", "SiH3*": "Si to 1 Si"}, "along_the_path": {"before": {"eV_against_the_top_on_the_structures_mesh": -1.19, "parting_Si1–Si5_Å": 2.35, "bonded": "it lies clear of the slab"}, "top": {"eV_against_the_top_on_the_structures_mesh": 0.0, "parting_Si1–Si5_Å": 2.69, "bonded": "Si to 1 Si"}, "after": {"eV_against_the_top_on_the_structures_mesh": -0.8, "parting_Si1–Si5_Å": 3.54, "bonded": "Si to 1 Si (×2)"}}, "at_the_top": {"bonds_to_the_slab_Å": {"Si1–Si(s)": [2.4]}, "own_bonds_Å": {"Si1–H2": 1.53, "Si1–H3": 1.51, "Si1–H4": 1.49, "Si1–Si5": 2.69, "Si5–H6": 1.5, "Si5–H7": 1.51, "Si5–H8": 1.51}, "bader_charge_e": -0.23, "bader_charges_e": {"Si1": 1.88, "H2": -0.65, "H3": -0.65, "H4": -0.65, "Si5": 1.79, "H6": -0.65, "H7": -0.65, "H8": -0.66}, "work_function_eV": {"the_layer_alone": 3.35, "with_it": 3.64}, "wavenumbers_cm-1": "100i 80 99 158 189 231 254 326 380 423 506 575 773 838 892 904 912 964 1918 2035 2049 2067 2120 2211", "to_the_nearest_spectators_Å": ["H8–H(l) 2.26", "Si1–H(l) 2.53", "Si5–H(l) 2.78"], "structure_Å": "Si1 0.00 0.00 2.36; H2 -1.50 0.14 2.08; H3 0.22 0.94 3.52; H4 0.08 -1.39 2.89; Si5 2.67 0.18 2.69; H6 3.00 1.63 2.80; H7 2.49 -0.34 4.10; H8 3.90 -0.53 2.19; Si(s) 0.76 0.29 0.10; H(l) 5.85 0.59 2.44; H(l) -1.46 2.06 2.56; H(l) 1.75 -2.23 1.65"}}, "notes": ["Some of the clean face's values are from a cell of another width.", "In RPBE the reactant lies above the free molecule at this structure, so barriers and rates from that state mean little there."], "run_times": ["a search for a fragment's layers with the learned potential PET-MAD (224 atoms): 6,146 s on 16 vCPUs (AMD EPYC).", "anneals by molecular dynamics, and relaxations with a learned potential, and not DFT (168 atoms): 145 s on one shared H100.", "relaxations with a learned potential, and not DFT (168 atoms): 2 s on one shared H100.", "rev-vdW-DF2 relaxation of a slab in our DFT code, 3 runs (168 atoms): 158 to 233 s each on 16 vCPUs (AMD EPYC).", "rev-vdW-DF2 single point on a slab in our DFT code, with a search for lower electronic states, 4 runs (168 to 176 atoms): 95 to 275 s each on 16 vCPUs (AMD EPYC, Intel Xeon).", "a search for a fragment's poses with the learned potential PET-MAD (120 atoms): 468 s on 16 vCPUs (Intel Xeon).", "a search for a step's saddles with the learned potential PET-MAD, 2 runs (120 to 176 atoms): 2,356 to 6,205 s each on 16 vCPUs (AMD EPYC, Intel Xeon).", "a search for a fragment's poses among spectators with the learned potential PET-MAD (176 atoms): 838 s on 16 vCPUs (AMD EPYC).", "rev-vdW-DF2 search for a saddle and its ends in our DFT code, with the learned potential PET-MAD choosing the steps (176 atoms): 4,474 s on 16 vCPUs (Intel Xeon).", "r²SCAN+rVV10 single point on a slab in our DFT code, with a search for lower electronic states, 2 runs (168 to 176 atoms): 127 to 254 s each on 16 vCPUs (AMD EPYC).", "optB88-vdW single point on a slab in our DFT code, with a search for lower electronic states, 2 runs (168 to 176 atoms): 41 to 49 s each on 16 vCPUs (AMD EPYC).", "RPBE single point on a slab in our DFT code, with a search for lower electronic states, 2 runs (168 to 176 atoms): 37 to 81 s each on 16 vCPUs (AMD EPYC, Intel Xeon).", "rev-vdW-DF2 force constants of an adsorbate by finite differences in our DFT code, 2 runs (176 atoms): 601 to 922 s each on 16 vCPUs (AMD EPYC, Intel Xeon)."]}